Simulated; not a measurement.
{"formula": "RbNaZn2P2", "space_group": "P-3m1", "property": "point defect", "of": {"defect": "P vacancy"}, "method": {"name": "HSE06 supercell at one k-point, with the atoms held where r²SCAN left them after a search in PBEsol, and corrected for its size", "program": "VASP 6.6.1, with our DFT code for the band gap and the permittivities, and pydefect 0.10.1 for the correction", "known_error": "Seven anion vacancies' levels were 0.5 eV from measured ones on average."}, "notes": ["Charges from +3 to −3 were calculated, in a supercell of 54 atoms whose images lie 11.9 Å apart. There, at one mean-value k-point, away from Γ, VASP relaxed 20 defect structures with PBEsol, and then, with r²SCAN, the best at each charge that the defect held. A relaxation stops, often at its first step in the second functional, once it is predicted to gain under 4 meV more in the first or 8 meV in the second, and that gain is counted. One that runs out of steps may have up to 50 meV left. The size correction (after Kumagai and Oba) uses a static permittivity of 8.8 to 13.1 by axis.", "VASP then ran HSE06 on six of the defect's structures and on the perfect cell, with the atoms held. Those are the states that were stable in r²SCAN or might become so, and the hybrid hasn't tested any other charge. The valence-band top is the perfect cell's highest level, moved by r²SCAN's step from its k-point to the true top, and the gap of 1.6 eV is HSE06's by our DFT code.", "The remaining notes are on the crystal's structure and ground state.", "The gap in r²SCAN is typically 20 to 30% too narrow, by our tests."], "caution": "Some of these results are doubtful; see the notes after them.", "values": {"host_band_gap_eV": 1.61, "stable_charges": [2, 1, 0, -2], "further_charges_may_be_stable": true, "transition_levels": [{"charges": "+2/+1", "above_valence_band_eV": 0.25, "below_conduction_band_eV": 1.36}, {"charges": "+1/0", "above_valence_band_eV": 1.28, "below_conduction_band_eV": 0.33}, {"charges": "0/-2", "above_valence_band_eV": 1.3, "below_conduction_band_eV": 0.31}]}, "structure": {"cell": {"a": 4.046, "c": 9.678}, "sites": [["Rb", "1a", 0, 0, 0], ["Na", "1b", 0, 0, 0.5], ["Zn", "2d", "1/3", "2/3", 0.2854], ["P", "2d", "1/3", "2/3", 0.7206]], "relaxed_in": "r²SCAN", "starting_structure": "a calculated one from the Open Quantum Materials Database"}, "ground_state": {"method": "r²SCAN", "program": "our DFT code", "energy_above_hull_meV_per_atom": 0, "magnetic_order": "none"}, "notes_on_the_results": {"notes": ["As the Fermi level rises through the gap, the defect's charge goes from +2 to +1, then 0, then −2. (+2/+1) lies 0.25 eV above the valence-band top and 1.36 eV below the conduction-band bottom. (+1/0) lies 1.28 eV above the valence-band top and 0.33 eV below the conduction-band bottom. (0/−2) lies 1.30 eV above the valence-band top and 0.31 eV below the conduction-band bottom. It takes more than one electron at once, but there the charge −1 lies 0.04 eV higher, so near that a negative U isn't shown.", "Counting from the valence-band top, the study from r²SCAN's energies, in the same gap, has (+2/+1) at 0.30 eV; (+1/−1) at 1.16 eV; (−1/−2) at 1.20 eV.", "At a charge of +2, with one unpaired electron and 53% of the atoms' spin on three Zn and two P, its 3 nearest Zn (at first 2.34 Å away) move about 0.4 Å outwards. At a charge of +1, its 3 nearest Zn (at first 2.34 Å away) move by up to 0.3 Å outwards. At a charge of 0, with one unpaired electron and 46% of the atoms' spin on two Zn, its 3 nearest Zn (at first 2.34 Å away) move about 0.05 Å inwards. At a charge of −2, with one unpaired electron and 63% of the atoms' spin on one Zn and three Rb, one Zn atom nearby moves 2.5 Å, into the empty site, and then has 2 Zn at 2.35 Å and 3 Na at 3.05 to 3.13 Å.", "That near the valence-band top, and at so high a charge, (+2/+1) may not lie in the gap at all, given the error of the correction for the cell's size.", "At a charge of −2 it has in effect become Zn on P's site beside a vacancy of Zn. No barrier to that change was calculated, so a plain vacancy may persist, with other levels. Only the nearest neighbours are listed, so longer bonds may be left out."]}, "run_times": {"this_property": ["Our DFT code, r²SCAN single point (6 atoms, 72 k-points): 6 s on 4 vCPUs (Intel Xeon).", "Our DFT code, HSE06 single point with band energies (6 atoms, 144 k-points, bands at 4 k-points): 75 s on 16 vCPUs (Intel Xeon).", "Our DFT code, r²SCAN single point with band energies (6 atoms, 144 k-points, bands at 4 k-points): 6 s on 4 vCPUs (Intel Xeon).", "Our DFT code, r²SCAN DFPT Γ-point phonons, permittivity and Born charges with their ground state (6 atoms, 243 k-points, 576-point k-mesh for the density and further k-points of its own for the field's response): 56 s on 16 vCPUs (Intel Xeon).", "pydefect, finite-size charge corrections, 28 runs: 2 to 3 s each on 4 vCPUs, summing to 65 s.", "Its runs, timed or not, include those on the perfect crystal, and the semilocal search for the defect's structures."]}}